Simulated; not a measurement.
{"formula": "LiMgGa4", "space_group": "P-6m2", "property": "optical response and colour of a metal", "method": {"name": "r²SCAN", "program": "dft", "known_error": "In our tests on 21 metals, its reflectance near 633 nm missed the measured one by 4 percentage points in the median, but by 19 to 28 in copper, TiN and AuAl₂, and in an earlier test by 38 in VN."}, "notes": ["The spectrum is that of independent particles, without local fields or spin–orbit coupling. The free electrons' damping isn't calculated, but taken as 0.1 eV. The transitions between bands are smeared by 0.1 eV, and their lifetimes, which would smooth peaks and dips, are left out.", "A reflectance is a flat surface's at normal incidence, and the colour is that of its mirror reflection in daylight. They and ε are means over polarisations. The film is free-standing and has that mean ε, and the sunlight is AM1.5G. The sphere is far smaller than the wavelength, and a value for a range is a mean over photon energy.", "The lowest plasmon is taken as the first energy at which ε₁ rises through zero with an ε₂ under 2, or under 5 if that zero is sharp. The strongest peak of energy loss can lie far higher. Over 8 eV ε₁ often grazes zero, so the plasmon can be many eV wide, and another zero could have counted. Its energy hasn't been tested against measurement."], "values": {"unscreened_plasma_energy_of_free_electrons_eV": 5.32, "least_unscreened_plasma_energy_over_polarisations_eV": 5.25, "polarisation_of_plasmon_and_onset": "none, as they are those of the mean ε", "lowest_plasmon_eV": 13.76, "interband_onset_eV": null, "reflectance_percent": {"450 nm": 65, "550 nm": 66, "633 nm": 51, "650 nm": 50}, "permittivity_at_633_nm": {"ε1": 21, "ε2": 22}, "interband_ε2": {"0.5 eV": 13, "0.75 eV": 5.7, "1 eV": 4.4, "1.25 eV": 20, "1.5 eV": 21, "2 eV": 23, "3 eV": 29, "5 eV": 4.4}, "colour_CIELAB": {"L*": 83, "a*": -7, "b*": -3, "C*": 8}, "sunlight_absorbed_by_an_opaque_piece_percent": 42, "daylight_through_a_10_nm_film_percent": 9, "width_of_hyperbolic_range_eV": 0.0, "absorption_of_a_small_sphere_in_water_um2_per_um3": {"400 to 700 nm": 6.8, "700 to 1350 nm": 5.3}, "mean_interband_ε2_from_800_to_2500_nm": 12}, "structure": {"cell": {"a": 4.226, "c": 6.885}, "sites": [["Li", "1a", 0, 0, 0], ["Mg", "1b", 0, 0, 0.5], ["Ga", "2h", "1/3", "2/3", 0.1897], ["Ga", "2i", "2/3", "1/3", 0.2981]], "relaxed_in": "r²SCAN", "starting_structure": "a calculated one from the Alexandria database"}, "ground_state": {"method": "r²SCAN", "program": "dft", "energy_above_hull_meV_per_atom": 0, "magnetic_order": "none"}, "notes_on_the_results": {"notes": ["The free electrons' plasma energy is 5.32 eV (5.2 across c and 5.5 along c). The mean ε₁ first rises through zero at 0.97 eV, but with an ε₂ of 6.6 that is too damped to count as a plasmon. The lowest zero that is sharp, or has little loss, is the plasmon at 13.76 eV.", "Up to 8 eV, the mean ε₂ of the transitions between bands has a local peak of 50 at 2.3 eV. It is already over 1 at 0.3 eV, the lowest energy that is looked at, so no onset is given. A clear window, in which it stays under 1 just above the plasmon, is looked for only where the plasmon lies under 5 eV.", "At 633 nm, depending on the polarisation, it reflects 48% across c and 56% along c, a contrast of 8 points.", "Between 0.5 and 5 eV, a small sphere of it in water absorbs with its most prominent peak at 0.95 eV, where its cross-section for each volume is 14 μm² per μm³ and ε is −4.5 + 6.4i for the polarisation that absorbs most. By 5 eV that cross-section has risen further, to 51. The sphere's plasmon needs ε₁ near −3.5 and a small ε₂.", "From 2.24 eV to 2.42 eV, ε₁ is negative for one polarisation and positive for another. But to count as hyperbolic it has to be larger in size than ε₂ in both, and no such range is 0.05 eV wide. Within that stretch it comes nearest at 2.30 eV, where ε is 8.7 + 50i across c and −7.2 + 46i along c."]}, "run_times": {"this_property": ["r²SCAN single point with independent-particle optics (6 atoms, 700 k-points, 65 bands, k·p interpolation between the k-points): 47 s on 4 vCPUs (Intel Xeon)."]}}